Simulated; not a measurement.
{"formula": "YPdAl6", "space_group": "P4/mmm", "property": "plasma frequency and Fermi velocity", "method": {"name": "r²SCAN", "program": "The DFT code and BoltzTraP2 26.3.1", "known_error": "In our tests on 28 metals, its plasma frequencies missed the measured ones by 13% in the median and were mostly too high, most of all in the magnets Fe and FeSn, at 1.7 and 2.6 times the measured."}, "notes": ["BoltzTraP2 interpolated the bands from 858 irreducible k-points. The sums over the Fermi surface are at 300 K, without spin–orbit coupling. The plasma frequency is Drude's, unscreened. All electrons are taken to have one mean free path λ, which isn't calculated. Correlations that make electrons heavier are left out."], "values": {"plasma_frequency_eV": 4.23, "rms_fermi_velocity_1e5_m_per_s": 8.29, "resistivity_times_mean_free_path_1e-16_ohm_m2": 23.9, "lowest_plasma_frequency_eV": 4.12, "highest_plasma_frequency_eV": 4.29, "resistivity_times_mean_free_path_along_best_axis_1e-16_ohm_m2": 23.6, "resistivity_times_mean_free_path_along_worst_axis_1e-16_ohm_m2": 24.1}, "structure": {"cell": {"a": 4.18, "c": 8.568}, "sites": [["Y", "1a", 0, 0, 0], ["Pd", "1b", 0, 0, 0.5], ["Al", "2h", 0.5, 0.5, 0.1448], ["Al", "4i", 0, 0.5, 0.3318]], "relaxed_in": "r²SCAN", "starting_structure": "a calculated one from the Alexandria database"}, "ground_state": {"method": "r²SCAN", "program": "dft", "energy_above_hull_meV_per_atom": 50, "magnetic_order": "none"}, "notes_on_the_results": {"notes": ["The plasma frequency is 4.29 eV in the ab plane and 4.12 along c, with a root mean square of 4.23. On their own k-mesh, these sums have 0.19 states per eV and atom at the Fermi level.", "The resistivity times λ is 24.1 × 10⁻¹⁶ Ω m² in the ab plane and 23.6 along c, with a harmonic mean of 23.9."]}, "run_times": {"this_property": ["r²SCAN single point with band energies, 2 runs (8 atoms, 294 k-points): 10 s (bands at 60 k-points) and 11 s (bands at 140 k-points) on 4 vCPUs (AMD EPYC).", "r²SCAN single point with band energies, 5 runs (8 atoms, 294 k-points): from 7 s (bands at 320 k-points) to 11 s (bands at 858 k-points) on 16 vCPUs (AMD EPYC), summing to 41 s.", "BoltzTraP2, band interpolation and Boltzmann transport, 4 runs (8 atoms, 4 bands): from 6 s (354 irreducible k-points) to 9 s (858 irreducible k-points) on 4 vCPUs (AMD EPYC), summing to 29 s.", "Together these used 14 vCPU-minutes."]}}